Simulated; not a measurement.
{"formula": "PtGe2", "space_group": "P-1", "property": "electric field gradients and quadrupole couplings", "method": {"name": "r²SCAN", "program": "dft", "known_error": "These runs use's own PAW data, which differ from the ground state's."}, "notes": ["The gradients are for atoms at rest. Vzz is the tensor's principal value of largest size. A coupling is the size of eQVzz/h, for the isotope's tabulated quadrupole moment Q (Stone, IAEA, INDC(NDS)-0833, 2021). A site's number counts its element's sites in the structure's order.", "Spin–orbit coupling is left out, which can move the gradients at and beside Pt. In our tests it moved some heavy elements' by next to nothing, and Bi's in Bi₂Se₃ by over half.", "We haven't compared a gradient at Pt with measurement, so the known error doesn't cover it."], "caution": "Some of these results are doubtful; see the notes after them.", "values": {"sites": {"Pt": {"Vzz_1e21_V_per_m2": -8.24, "asymmetry": 0.86, "Vzz_axis": "at 71° to its shortest bond (to Ge)"}, "Ge1": {"Vzz_1e21_V_per_m2": 10.6, "asymmetry": 0.76, "isotope": "73Ge", "quadrupole_coupling_size_MHz": 50.4, "highest_NQR_line_MHz": 7.99}, "Ge2": {"Vzz_1e21_V_per_m2": 3.59, "asymmetry": 0.71, "isotope": "73Ge", "quadrupole_coupling_size_MHz": 17.0, "highest_NQR_line_MHz": 2.72}}}, "structure": {"cell": {"a": 4.044, "b": 4.571, "c": 6.516, "alpha": 86.32, "beta": 78.64, "gamma": 65.64}, "sites": [["Pt", "2i", 0.1274, 0.0909, 0.2877], ["Ge", "2i", 0.2249, 0.2865, 0.628], ["Ge", "2i", 0.3681, 0.7768, 0.9368]], "relaxed_in": "r²SCAN", "starting_structure": "a calculated one from the Alexandria database"}, "ground_state": {"method": "r²SCAN", "program": "dft", "energy_above_hull_meV_per_atom": 116, "magnetic_order": "none"}, "notes_on_the_results": {"notes": ["By Löwdin's projections in the DFT code, Pt's d orbitals hold 8.90 electrons, and dxy + dx²−y² − (dxz + dyz)/2 − dz² is +0.09, with z along the axis of Vzz. These counts move charge from anions to cations, so they compare only between sites with like neighbours, and to about 0.03 electron. A positive imbalance makes Vzz more positive, but uneven p orbitals, which aren't counted, often outweigh it.", "The gradient at Pt is what is left of large parts that cancel.", "At Ge1 and Ge2, a coarser mesh of k-points may change the gradient by up to a quarter, or by 0.04 × 10²¹ V/m² where it is small.", "Where the asymmetry is near 1, Vzz's sign and axis say little.", "The remaining notes are on the crystal's structure and ground state.", "Another structure of this formula, a measured one (COD 1539277) in space group Pnnm, lies 99 meV per atom below the crystal."]}, "run_times": {"this_property": ["r²SCAN single point with electric field gradients (6 atoms, 3,960 k-points): 2.6 min on 16 vCPUs (Intel Xeon).", "r²SCAN single point with electric field gradients on a coarser k-mesh as a check (6 atoms, 1,960 k-points): 72 s on 16 vCPUs (Intel Xeon).", "r²SCAN single point (6 atoms, 924 k-points): 13 s on 16 vCPUs (AMD EPYC).", "Together these used 65 vCPU-minutes."]}}